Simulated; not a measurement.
{"series": "elimination from an adsorbed fragment, as the site's atoms change (reaction: Ga(CH₃)₂* + H* → GaCH₃* + CH₄(g); crystal: Si; face: (001)-2×1; cover of the other sites: H; site: the two atoms of one dimer)", "what_changes": "the site's atoms", "about": "These values are gathered from the members' own records, and the series may have further members that aren't given here. A pair of members is compared in the methods that have both. The methods disagree on it if two put it in opposite orders, each by more than any stated margin, and it's otherwise too close to tell if one is within that margin. Signs are counted likewise. A percentage is null where the mean size is within the margin. Agreement between methods doesn't show that they're right.", "quantities": [{"quantity": "the barrier from the lowest earlier minimum on the surface to the saddle, in eV", "methods_and_checks": ["Plane-wave PAW DFT on slabs in VASP 6.6.1, with no zero-point terms. A learned potential proposed the structures, r²SCAN+rVV10 converged them, and any other method is a single point on those. This sort of step hasn't been checked against measurements. Where 17 of our saddles' energies from the gas were set against experiments, mostly for small molecules on silicon and metals, r²SCAN+rVV10 was off by 0.38 eV on average (70% of their mean size), and too low in 16. On the same structures the error was 0.30 eV (55%) in rev-vdW-DF2, 0.28 eV (51%) in RPBE. These checks, and any counts of repeated searches, are from calculations in our DFT code, another code. On our DFT code's structures for 81 cases, VASP's barriers and energies differed from that code's by a mean 0.016 eV in r²SCAN+rVV10 (1.4% of their mean size), by 0.009 eV or less in HSE06-D3(BJ) and RPBE (under 1%), and by 0.031 eV in rev-vdW-DF2 (3%). In the 38 quickest of 64 cases that were repeated whole, r²SCAN+rVV10's values differed by a median 0.013 eV (1%). But three of those searches ended with another path or site, and had values up to fourfold, or 1.5 eV, apart. RPBE has no dispersion term, so can put a state that dispersion binds, as it does a large adsorbed molecule, far too high. The methods' agreement is therefore also counted without it. A value “on a cluster” is a hybrid's on the slab, corrected to the named method on a cluster that is cut from it, and so isn't independent of that hybrid's."], "members": [{"member": "at the two atoms of one dimer (Ge–Ga(CH₃)₂ and Ge–H)", "r²SCAN+rVV10": 1.68, "CCSD(T) on a cluster": 2.01, "HSE06-D3(BJ)": 1.82, "rev-vdW-DF2": 1.63, "RPBE": 1.8, "ωB97M-V on a cluster": 2.11}, {"member": "at the two atoms of one dimer (Si–Ga(CH₃)₂ and Si–H)", "r²SCAN+rVV10": 1.89, "CCSD(T) on a cluster": 2.25, "HSE06-D3(BJ)": 2.01, "rev-vdW-DF2": 1.84, "RPBE": 1.99, "ωB97M-V on a cluster": 2.31}], "agreement": {"margin": 0.03, "all methods but CCSD(T) on a cluster and RPBE and ωB97M-V on a cluster": {"on_each_member's_sign": {"agree": 2, "disagree": 0}, "on_each_pair's_order": {"agree": 1, "disagree": 0}}, "all methods": {"on_each_member's_sign": {"agree": 2, "disagree": 0}, "on_each_pair's_order": {"agree": 1, "disagree": 0}}, "HSE06-D3(BJ) against r²SCAN+rVV10": {"on_each_member's_sign": {"agree": 2, "disagree": 0}, "on_each_pair's_order": {"agree": 1, "disagree": 0}, "mean_difference": 0.13, "mean_absolute_difference_as_percent_of_the_mean_size": 7.3, "mean_absolute_difference_in_changes_between_members_as_percent_of_their_mean_size": 9.5}, "rev-vdW-DF2 against r²SCAN+rVV10": {"on_each_member's_sign": {"agree": 2, "disagree": 0}, "on_each_pair's_order": {"agree": 1, "disagree": 0}, "mean_difference": -0.05, "mean_absolute_difference_as_percent_of_the_mean_size": 2.8, "mean_absolute_difference_in_changes_between_members_as_percent_of_their_mean_size": 0.0}, "CCSD(T) on a cluster against r²SCAN+rVV10": {"on_each_member's_sign": {"agree": 2, "disagree": 0}, "on_each_pair's_order": {"agree": 1, "disagree": 0}, "mean_difference": 0.345, "mean_absolute_difference_as_percent_of_the_mean_size": 19.3, "mean_absolute_difference_in_changes_between_members_as_percent_of_their_mean_size": 14.3}, "RPBE against r²SCAN+rVV10": {"on_each_member's_sign": {"agree": 2, "disagree": 0}, "on_each_pair's_order": {"agree": 1, "disagree": 0}, "mean_difference": 0.11, "mean_absolute_difference_as_percent_of_the_mean_size": 6.2, "mean_absolute_difference_in_changes_between_members_as_percent_of_their_mean_size": 9.5}, "ωB97M-V on a cluster against r²SCAN+rVV10": {"on_each_member's_sign": {"agree": 2, "disagree": 0}, "on_each_pair's_order": {"agree": 1, "disagree": 0}, "mean_difference": 0.425, "mean_absolute_difference_as_percent_of_the_mean_size": 23.8, "mean_absolute_difference_in_changes_between_members_as_percent_of_their_mean_size": 4.8}}}, {"quantity": "the largest rise on the whole way from the reactants to the products, any desorption included, in eV", "methods_and_checks": ["Plane-wave PAW DFT on slabs in VASP 6.6.1, with no zero-point terms. A learned potential proposed the structures, r²SCAN+rVV10 converged them, and any other method is a single point on those. This sort of step hasn't been checked against measurements. Where 17 of our saddles' energies from the gas were set against experiments, mostly for small molecules on silicon and metals, r²SCAN+rVV10 was off by 0.38 eV on average (70% of their mean size), and too low in 16. On the same structures the error was 0.30 eV (55%) in rev-vdW-DF2, 0.28 eV (51%) in RPBE. These checks, and any counts of repeated searches, are from calculations in our DFT code, another code. On our DFT code's structures for 81 cases, VASP's barriers and energies differed from that code's by a mean 0.016 eV in r²SCAN+rVV10 (1.4% of their mean size), by 0.009 eV or less in HSE06-D3(BJ) and RPBE (under 1%), and by 0.031 eV in rev-vdW-DF2 (3%). In the 38 quickest of 64 cases that were repeated whole, r²SCAN+rVV10's values differed by a median 0.013 eV (1%). But three of those searches ended with another path or site, and had values up to fourfold, or 1.5 eV, apart. RPBE has no dispersion term, so can put a state that dispersion binds, as it does a large adsorbed molecule, far too high. The methods' agreement is therefore also counted without it. A value “on a cluster” is a hybrid's on the slab, corrected to the named method on a cluster that is cut from it, and so isn't independent of that hybrid's."], "members": [{"member": "at the two atoms of one dimer (Ge–Ga(CH₃)₂ and Ge–H)", "r²SCAN+rVV10": 1.68, "CCSD(T) on a cluster": 2.01, "HSE06-D3(BJ)": 1.82, "rev-vdW-DF2": 1.63, "RPBE": 1.8, "ωB97M-V on a cluster": 2.11}, {"member": "at the two atoms of one dimer (Si–Ga(CH₃)₂ and Si–H)", "r²SCAN+rVV10": 1.89, "CCSD(T) on a cluster": 2.25, "HSE06-D3(BJ)": 2.01, "rev-vdW-DF2": 1.84, "RPBE": 1.99, "ωB97M-V on a cluster": 2.31}], "agreement": {"margin": 0.03, "all methods but CCSD(T) on a cluster and RPBE and ωB97M-V on a cluster": {"on_each_member's_sign": {"agree": 2, "disagree": 0}, "on_each_pair's_order": {"agree": 1, "disagree": 0}}, "all methods": {"on_each_member's_sign": {"agree": 2, "disagree": 0}, "on_each_pair's_order": {"agree": 1, "disagree": 0}}, "HSE06-D3(BJ) against r²SCAN+rVV10": {"on_each_member's_sign": {"agree": 2, "disagree": 0}, "on_each_pair's_order": {"agree": 1, "disagree": 0}, "mean_difference": 0.13, "mean_absolute_difference_as_percent_of_the_mean_size": 7.3, "mean_absolute_difference_in_changes_between_members_as_percent_of_their_mean_size": 9.5}, "rev-vdW-DF2 against r²SCAN+rVV10": {"on_each_member's_sign": {"agree": 2, "disagree": 0}, "on_each_pair's_order": {"agree": 1, "disagree": 0}, "mean_difference": -0.05, "mean_absolute_difference_as_percent_of_the_mean_size": 2.8, "mean_absolute_difference_in_changes_between_members_as_percent_of_their_mean_size": 0.0}, "CCSD(T) on a cluster against r²SCAN+rVV10": {"on_each_member's_sign": {"agree": 2, "disagree": 0}, "on_each_pair's_order": {"agree": 1, "disagree": 0}, "mean_difference": 0.345, "mean_absolute_difference_as_percent_of_the_mean_size": 19.3, "mean_absolute_difference_in_changes_between_members_as_percent_of_their_mean_size": 14.3}, "RPBE against r²SCAN+rVV10": {"on_each_member's_sign": {"agree": 2, "disagree": 0}, "on_each_pair's_order": {"agree": 1, "disagree": 0}, "mean_difference": 0.11, "mean_absolute_difference_as_percent_of_the_mean_size": 6.2, "mean_absolute_difference_in_changes_between_members_as_percent_of_their_mean_size": 9.5}, "ωB97M-V on a cluster against r²SCAN+rVV10": {"on_each_member's_sign": {"agree": 2, "disagree": 0}, "on_each_pair's_order": {"agree": 1, "disagree": 0}, "mean_difference": 0.425, "mean_absolute_difference_as_percent_of_the_mean_size": 23.8, "mean_absolute_difference_in_changes_between_members_as_percent_of_their_mean_size": 4.8}}}, {"quantity": "the reaction energy, in eV", "methods_and_checks": ["Plane-wave PAW DFT on slabs in VASP 6.6.1, with no zero-point terms. A learned potential proposed the structures, r²SCAN+rVV10 converged them, and any other method is a single point on those. This sort of step hasn't been checked against measurements. Where 17 of our saddles' energies from the gas were set against experiments, mostly for small molecules on silicon and metals, r²SCAN+rVV10 was off by 0.38 eV on average (70% of their mean size), and too low in 16. On the same structures the error was 0.30 eV (55%) in rev-vdW-DF2, 0.28 eV (51%) in RPBE. These checks, and any counts of repeated searches, are from calculations in our DFT code, another code. On our DFT code's structures for 81 cases, VASP's barriers and energies differed from that code's by a mean 0.016 eV in r²SCAN+rVV10 (1.4% of their mean size), by 0.009 eV or less in HSE06-D3(BJ) and RPBE (under 1%), and by 0.031 eV in rev-vdW-DF2 (3%). In the 38 quickest of 64 cases that were repeated whole, r²SCAN+rVV10's values differed by a median 0.013 eV (1%). But three of those searches ended with another path or site, and had values up to fourfold, or 1.5 eV, apart. RPBE has no dispersion term, so can put a state that dispersion binds, as it does a large adsorbed molecule, far too high. The methods' agreement is therefore also counted without it. A value “on a cluster” is a hybrid's on the slab, corrected to the named method on a cluster that is cut from it, and so isn't independent of that hybrid's."], "members": [{"member": "at the two atoms of one dimer (Ge–Ga(CH₃)₂ and Ge–H)", "r²SCAN+rVV10": 0.61, "CCSD(T) on a cluster": 0.74, "HSE06-D3(BJ)": 0.72, "rev-vdW-DF2": 0.51, "RPBE": 0.25, "ωB97M-V on a cluster": 0.86}, {"member": "at the two atoms of one dimer (Si–Ga(CH₃)₂ and Si–H)", "r²SCAN+rVV10": 0.9, "CCSD(T) on a cluster": 1.06, "HSE06-D3(BJ)": 0.98, "rev-vdW-DF2": 0.82, "RPBE": 0.48, "ωB97M-V on a cluster": 1.11}], "agreement": {"margin": 0.03, "all methods but CCSD(T) on a cluster and RPBE and ωB97M-V on a cluster": {"on_each_member's_sign": {"agree": 2, "disagree": 0}, "on_each_pair's_order": {"agree": 1, "disagree": 0}}, "all methods": {"on_each_member's_sign": {"agree": 2, "disagree": 0}, "on_each_pair's_order": {"agree": 1, "disagree": 0}}, "HSE06-D3(BJ) against r²SCAN+rVV10": {"on_each_member's_sign": {"agree": 2, "disagree": 0}, "on_each_pair's_order": {"agree": 1, "disagree": 0}, "mean_difference": 0.095, "mean_absolute_difference_as_percent_of_the_mean_size": 12.6, "mean_absolute_difference_in_changes_between_members_as_percent_of_their_mean_size": 10.3}, "rev-vdW-DF2 against r²SCAN+rVV10": {"on_each_member's_sign": {"agree": 2, "disagree": 0}, "on_each_pair's_order": {"agree": 1, "disagree": 0}, "mean_difference": -0.09, "mean_absolute_difference_as_percent_of_the_mean_size": 11.9, "mean_absolute_difference_in_changes_between_members_as_percent_of_their_mean_size": 6.9}, "CCSD(T) on a cluster against r²SCAN+rVV10": {"on_each_member's_sign": {"agree": 2, "disagree": 0}, "on_each_pair's_order": {"agree": 1, "disagree": 0}, "mean_difference": 0.145, "mean_absolute_difference_as_percent_of_the_mean_size": 19.2, "mean_absolute_difference_in_changes_between_members_as_percent_of_their_mean_size": 10.3}, "RPBE against r²SCAN+rVV10": {"on_each_member's_sign": {"agree": 2, "disagree": 0}, "on_each_pair's_order": {"agree": 1, "disagree": 0}, "mean_difference": -0.39, "mean_absolute_difference_as_percent_of_the_mean_size": 51.7, "mean_absolute_difference_in_changes_between_members_as_percent_of_their_mean_size": 20.7}, "ωB97M-V on a cluster against r²SCAN+rVV10": {"on_each_member's_sign": {"agree": 2, "disagree": 0}, "on_each_pair's_order": {"agree": 1, "disagree": 0}, "mean_difference": 0.23, "mean_absolute_difference_as_percent_of_the_mean_size": 30.5, "mean_absolute_difference_in_changes_between_members_as_percent_of_their_mean_size": 13.8}}}]}